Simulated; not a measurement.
{"material": "amorphous Si₂N₂O", "defect": "Ga in place of Si", "method": "These results are calculated by density functional theory, in the hybrid HSE06 unless a key names another functional. The film is modelled by 6 periodic cells, with no surface, which were chosen from 32 for a low energy, a wide gap and few dangling bonds. First the learned potential PET-MAD-S 1.6 quenched 1 from the melt at about 60 K/ps, with springs to keep hot anions from pairing; learned NEP potentials quenched 5 from the melt at about 4 K/ps and a chosen density, with springs against gas molecules, and the learned PET-MAD-S 1.6 annealed those. r²SCAN then aged each by keeping whichever of over 100 local disturbances lowered it, and r²SCAN+rVV10 relaxed it to zero stress. Plain r²SCAN then relaxed its atoms once more. Each site is a random Si atom of a cell. The film only relaxes about the defect, and isn't melted or annealed with it, so an impurity that was there during growth may be bonded otherwise. Our plane-wave PAW DFT code relaxed each charge at fixed volume and spin, first in r²SCAN (500 eV) from distorted starts and from the neighbouring charges' structures, and then in HSE06 (450 eV) from the best of those, at the k-point (¼, ¼, ¼), with Γ too for the band edges. Spin–orbit coupling and zero-point motion are left out. Charged cells have Kumagai and Oba's correction, and vertical levels that of Gake et al., both in our own code, with the film's dielectric constants from perturbation theory in r²SCAN, at Γ in one to three of its cells.", "known_error": "In our tests, mostly on vacancies, H and main-group guests in oxides and nitrides, a site's thermodynamic level in HSE06 moved by 0.05 eV in VASP at the same structures (root mean square), by 0.2 in a cell four times as large, and by 0.2 with 60% more starts, which moved a mean of six sites by 0.1. Most hardly moved, and a few by 1 eV or more. Those starts moved HSE06's vertical levels by 0.4 eV, and formation energies in both HSE06 and r²SCAN by 0.2, apart from two sites in Si₃N₄. Where we compared them, HSE06's gaps of such cells lay from about 1.5 eV under measured ones (SiO₂ and AlN) to about 1 over (Nb₂O₅), so whether a level near an edge is in a real film's gap isn't settled.", "check_against_measurements": "We found no measured level of an identified defect in an amorphous nitride. In HSE06, eleven vertical levels in amorphous oxides were 0.9 eV from measured absorption, photoemission and detrapping energies (root mean square), which misses our bar of 0.6, though an absorption also has the attraction that these leave out. The error in a change was 1.2 eV, against 2.1 for predicting none. HSE06's thermodynamic levels in two silicate glasses failed against redox potentials in melts: under 80% of pairs were in order, and changes were worse than predicting none. A melt compensates each charge and these cells don't, and the errors follow the defect's charge, by about 1 eV for each unit.", "definitions": "A level is the Fermi level at which two relaxed charges are equal in energy, whatever barrier lies between them. A vertical level keeps the atoms of its first charge, and has no attraction between electron and hole. Each method's edges are its own highest filled and lowest empty levels of the same cell with nothing added. They can be tail states, and they and the film's own traps can lie on the miscoordinated atoms that a fast quench leaves. U is the level at which a charge gains an electron less that at which it loses one. It is given only at sites where every carrier is on or beside the defect, and the spin on the Ga changes in both steps with no bond between anions made or broken, so its mean needn't be the difference of the mean levels. A carrier counts as spread if under about half of it lies in a sphere of 15 atoms' volume. So small a cell can't hold a shallow, hydrogen-like state. A state with no unpaired electron is spin-restricted. Each method has its own state of each charge, which is the lowest that it found, except that one with a spread carrier has to be 0.7 eV lower to count, and one with a carrier trapped elsewhere 0.5 eV. Charges that weren't tried can be lower, as the film itself can trap further carriers. A bond is any contact within 0.45 Å of the covalent radii's sum that no third atom bridges at over 80°. Formation energies have the Fermi level at the method's own valence edge, and exchange atoms with α-Ga and Si. They leave out what the glass itself gained, where undoing the defect shows a gain. If the Ga held all the change, its formal valence would be the charge plus 4. An atom's spin or share is that in its Voronoi cell.", "charges_tried": ["0", "−1", "−2"], "charges_left_out_as_too_large_for_the_cell": ["−3"], "site": "5 of 6", "place_angstrom": [10.75, 4.36, 0.34], "bonds_of_the_Si_that_was_there_in_r2scan": "N at 1.68, N at 1.68, N at 1.72, N at 1.94 Å", "the_host_cells_atoms_by_number_of_bonds_in_r2scan": {"N": {"2": 1, "3": 41, "4": 2}, "O": {"2": 22}, "Si": {"4": 43, "5": 1}}, "structure_before_relaxing_made_from_the_r2scan_host": {"lattice_angstrom": [[11.337, 0.254, -0.166], [0.25, 10.984, -0.148], [-0.163, -0.148, 10.613]], "positions_angstrom": {"N1": [8.77, 9.13, 2.86], "N2": [8.17, 6.69, 4.06], "N3": [2.21, 6.44, 2.21], "N4": [10.74, 3.15, 1.56], "N5": [10.92, 9.67, 0.27], "N6": [0.51, 2.91, 10.1], "N7": [9.17, 7.46, 9.51], "N8": [11.46, 5.09, 3.51], "N9": [9.17, 4.62, 10.14], "N10": [5.64, 9.97, 2.73], "N11": [2.77, 4.83, 10.33], "N12": [8.68, 7.69, 6.68], "N13": [3.48, 1.18, 2.65], "N14": [6.34, 8.63, 5.38], "N15": [10.79, 10.63, 2.88], "N16": [7.32, 0.22, 6.13], "N17": [9.13, 4.55, 5.44], "N18": [8.39, 0.29, 0.86], "N19": [7.36, 4.24, 8.06], "N20": [2.13, 9.41, 2.17], "N21": [6.39, 2.25, 1.66], "N22": [6.63, 4.73, 0.22], "N23": [3.69, 10.61, 0.24], "N24": [2.83, 3.4, 8.26], "N25": [6.66, 5.74, 5.85], "N26": [4.66, 9.15, 8.93], "N27": [-0.02, 8.02, 7.86], "N28": [7.24, 9.33, 8.19], "N29": [7.6, 2.59, 5.81], "N30": [10.2, 1.32, 5.37], "N31": [10.31, 1.21, 9.96], "N32": [4.44, 4.2, 2.03], "N33": [9.78, 2.94, 7.61], "N34": [3.45, 2.3, 0.21], "N35": [5.73, 0.41, 10.11], "N36": [-0.3, 5.66, 1.09], "N37": [4.19, 8.08, 0.94], "N38": [4.15, 10.43, 4.59], "N39": [1.0, 0.55, 1.45], "N40": [5.65, 1.64, 4.31], "N41": [7.08, 4.03, 3.27], "N42": [8.21, 1.09, 3.54], "N43": [3.41, 0.74, 8.56], "N44": [2.04, 3.66, 2.07], "O45": [8.64, 6.83, 1.38], "O46": [0.62, 1.98, 3.82], "O47": [2.84, 9.79, 6.75], "O48": [6.75, 6.8, 8.35], "O49": [4.02, 7.91, 3.65], "O50": [6.67, 9.06, 0.22], "O51": [5.06, 2.29, 6.97], "O52": [0.52, 1.46, 7.72], "O53": [2.27, 8.54, 9.3], "O54": [2.73, 1.44, 6.12], "O55": [5.36, 10.58, 6.89], "O56": [0.43, 7.13, 10.02], "O57": [11.25, 7.84, 2.88], "O58": [0.29, 3.57, 5.98], "O59": [11.05, 6.5, 5.73], "O60": [10.46, 8.98, 5.14], "O61": [1.41, 10.69, 4.75], "O62": [4.72, 5.31, 7.98], "O63": [9.66, 9.9, 8.8], "O64": [2.25, 6.2, 8.05], "O65": [7.69, 2.3, 9.94], "O66": [6.42, 7.59, 2.35], "Si67": [3.5, 2.73, 1.89], "Si68": [10.39, 7.86, 6.36], "Si69": [8.01, 7.57, 2.63], "Si70": [0.58, 3.35, 2.93], "Si71": [7.11, 1.43, 0.35], "Si72": [10.76, 5.04, 5.11], "Si73": [2.3, 3.22, 9.9], "Si74": [8.93, 10.81, 2.35], "Si75": [6.29, 5.47, 7.53], "Si76": [9.74, 10.73, 10.17], "Si77": [7.59, 3.95, 9.79], "Si78": [2.58, -0.01, 1.77], "Si79": [4.69, 0.44, 3.59], "Si80": [3.08, 7.94, 2.29], "Si81": [6.16, 4.05, 1.64], "Si82": [10.33, 8.99, 3.55], "Si83": [6.17, 1.63, 5.98], "Si84": [8.44, 3.68, 6.85], "Si85": [0.15, 1.75, 0.7], "Si86": [1.32, 7.36, 8.69], "Si87": [8.49, 1.17, 5.27], "Si88": [0.49, 6.15, 2.53], "Si89": [9.52, 6.41, 0.11], "Si90": [6.78, 9.85, 6.6], "Si91": [10.94, 2.48, 6.42], "Si92": [6.19, 9.74, 9.46], "Si93": [2.82, 10.85, 5.51], "Si94": [10.83, 2.22, 8.73], "Si95": [7.42, 7.27, 5.51], "Si96": [6.92, 2.29, 3.3], "Si97": [4.01, 0.77, 10.15], "Si98": [7.69, 5.04, 4.53], "Si99": [-0.05, 0.58, 4.32], "Si100": [3.54, 8.89, 10.19], "Si101": [3.5, 2.04, 7.45], "Si102": [8.02, 7.8, 8.29], "Si103": [5.09, 9.05, 4.19], "Si104": [0.59, 9.96, 1.65], "Si105": [10.56, 8.5, 9.36], "Si106": [3.0, 5.06, 1.48], "Si107": [4.04, 10.19, 7.76], "Si108": [3.27, 5.05, 8.63], "Si109": [5.71, 8.76, 1.49], "Ga110": [10.75, 4.36, 0.34]}}, "gap_in_hse06_ev": 4.71, "gap_in_r2scan_ev": 3.81, "levels": [{"charges": "0/−1", "above_valence_edge_in_hse06_ev": 0.75, "below_conduction_edge_in_hse06_ev": 3.96, "above_valence_edge_in_r2scan_ev": 0.5, "notes_on_hse06": ["Here the spin changes on the atoms beside the Ga, and hardly on the Ga itself."]}, {"charges": "−1/−2", "above_valence_edge_in_hse06_ev": 4.96, "below_conduction_edge_in_hse06_ev": -0.25, "above_valence_edge_in_r2scan_ev": 4.22, "notes_on_hse06": ["Here it lies above the conduction edge, so charge −2 is at best metastable."]}], "vertical_levels": [{"from_charge": "0", "to_charge": "−1", "above_valence_edge_in_hse06_ev": 1.99, "below_conduction_edge_in_hse06_ev": 2.72}, {"from_charge": "−2", "to_charge": "−1", "above_valence_edge_in_hse06_ev": 3.18, "below_conduction_edge_in_hse06_ev": 1.53}], "states_in_hse06": [{"charge": "0", "unpaired_electrons": 1, "carriers": "on or beside the defect", "lowest_of_the_charges_tried_at_fermi_levels": "below 0.75 eV", "formation_energy_in_r2scan_ev": 2.68, "bonds_of_the_added_Ga": "N at 1.82, N at 1.89, N at 1.92, N at 2.04 Å", "atoms_with_most_spin": [{"atom": "N36", "spin": 0.72, "from_the_added_atom_angstrom": 1.9, "bonds": "Si at 1.76, Si at 1.84, Ga at 1.92 Å"}, {"atom": "O56", "spin": 0.12, "from_the_added_atom_angstrom": 3.3, "bonds": "Si at 1.64, Si at 1.77 Å"}], "other_minima": [{"uncorrected_energy_over_this_in_hse06_ev": -0.33, "unpaired_electrons": 1, "carriers": "some trapped elsewhere in the film"}], "unpaired_electrons_tried_in_either_method": [1], "starts": {"HSE06": 3, "r²SCAN": 14}, "largest_force_ev_per_angstrom": 0.03, "relaxed_positions_of_atoms_that_moved_over_0.15_angstrom": {"N6": [0.63, 2.76, 10.02], "N9": [9.06, 4.76, 10.08], "N36": [-0.33, 5.89, 1.07], "O53": [2.24, 8.43, 9.4], "O56": [0.33, 7.01, 10.03], "Ga110": [10.81, 4.37, 0.2]}}, {"charge": "−1", "unpaired_electrons": 0, "lowest_of_the_charges_tried_at_fermi_levels": "above 0.75 eV", "formation_energy_in_r2scan_ev": 3.19, "correction_included_in_hse06_ev": 0.23, "bonds_of_the_added_Ga": "N at 1.83, N at 1.85, N at 1.87, N at 2.16 Å", "unpaired_electrons_tried_in_either_method": [0], "starts": {"HSE06": 1, "r²SCAN": 9}, "largest_force_ev_per_angstrom": 0.047, "relaxed_positions_of_atoms_that_moved_over_0.15_angstrom": {"N4": [10.75, 3.02, 1.64], "N6": [0.62, 2.77, 10.06], "N9": [9.02, 4.76, 10.08], "N36": [-0.45, 5.85, 1.16], "O45": [8.43, 6.91, 1.31]}}, {"charge": "−2", "unpaired_electrons": 1, "carriers": "on or beside the defect", "formation_energy_in_r2scan_ev": 7.4, "correction_included_in_hse06_ev": 1.01, "bonds_of_the_added_Ga": "N at 1.90, N at 1.97, N at 2.01 Å", "atoms_with_most_spin": [{"atom": "Ga110", "spin": 0.54}, {"atom": "N6", "spin": 0.12, "from_the_added_atom_angstrom": 2.5, "bonds": "Si at 1.70, Si at 1.74, Si at 1.75 Å"}], "unpaired_electrons_tried_in_either_method": [1], "starts": {"HSE06": 1, "r²SCAN": 12}, "largest_force_ev_per_angstrom": 0.047, "relaxed_positions_of_atoms_that_moved_over_0.15_angstrom": {"N6": [0.88, 2.41, 9.93], "N9": [8.98, 4.81, 10.15], "N22": [6.46, 4.66, 0.16], "N34": [3.65, 2.33, 0.24], "N36": [-0.65, 6.06, 1.31], "O45": [8.15, 6.92, 1.27], "O52": [0.52, 1.34, 7.53], "O57": [11.42, 7.95, 3.13], "O66": [6.3, 7.75, 2.59], "Si73": [2.43, 3.12, 9.88], "Si89": [9.28, 6.49, 0.21], "Si94": [10.99, 2.09, 8.67], "Ga110": [10.94, 4.68, 0.08]}}]}